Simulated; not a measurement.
{"formula": "Bi6O5F8", "space_group": "P1", "property": "Bader charges", "method": {"name": "r²SCAN, with Bader's analysis of the density", "program": "our DFT code", "known_error": "In our tests on over 100 crystals, our DFT code's and VASP's mean charges of an element differed by 0.01 e in the median, and by about 0.3 e at most, in perchlorates, where our DFT code's match a calculation with all the electrons."}, "notes": ["Sites are numbered by element in the order of the structure's list, and are given only where an element's atoms differ by 0.05 e or more.", "A Bader charge is not an oxidation state: in a salt it's usually smaller, and in an alloy it also counts how the atoms share the space.", "Our own script averages the atoms' charges, and gives any maximum of the density on a bond between two like atoms of a non-metal or metalloid to those atoms.", "The values leave out spin–orbit coupling.", "The remaining notes are on the crystal's structure and ground state.", "With spin–orbit coupling a gap in r²SCAN is usually too narrow, so it needn't be nearer the real one than the gap without."], "caution": "The crystal's structure or ground state is in some doubt; see the notes after the results.", "values": {"mean_charges_e": {"Bi": 2.11, "O": -1.25, "F": -0.8}, "charges_of_unlike_sites_e": {"Bi1": 2.11, "Bi2": 2.04, "Bi3": 2.15, "Bi4": 2.2, "Bi5": 2.06, "Bi6": 2.09, "F1": -0.8, "F2": -0.79, "F3": -0.78, "F4": -0.81, "F5": -0.82, "F6": -0.79, "F7": -0.77, "F8": -0.81}, "mean_basin_volumes_Å3": {"Bi": 17.6, "O": 13.7, "F": 13.6}}, "structure": {"cell": {"a": 3.994, "b": 5.836, "c": 12.158, "alpha": 90.25, "beta": 89.66, "gamma": 89.68}, "sites": [["Bi", "1a", 0, 0, 0], ["Bi", "1a", 0.005, 0.0156, 0.6787], ["Bi", "1a", 0.0687, 0.0178, 0.369], ["Bi", "1a", 0.4905, 0.4674, 0.1795], ["Bi", "1a", 0.4977, 0.4276, 0.8452], ["Bi", "1a", 0.5098, 0.4491, 0.5134], ["O", "1a", 0.4715, 0.2861, 0.3489], ["O", "1a", 0.4935, 0.2109, 0.0037], ["O", "1a", 0.4982, 0.2113, 0.6911], ["O", "1a", 0.9868, 0.2353, 0.5282], ["O", "1a", 0.9977, 0.2175, 0.8424], ["F", "1a", 0.0022, 0.7349, 0.8573], ["F", "1a", 0.4523, 0.9198, 0.4918], ["F", "1a", 0.4841, 0.8064, 0.2755], ["F", "1a", 0.4941, 0.7233, 0.0201], ["F", "1a", 0.5174, 0.703, 0.6895], ["F", "1a", 0.9758, 0.638, 0.4332], ["F", "1a", 0.9923, 0.6485, 0.1603], ["F", "1a", 0.9999, 0.1963, 0.1788]], "relaxed_in": "r²SCAN", "starting_structure": "a calculated one from the Alexandria database"}, "ground_state": {"method": "r²SCAN", "program": "our DFT code", "energy_above_hull_meV_per_atom": 44, "magnetic_order": "none"}, "notes_on_the_results": {"notes": ["The remaining notes are on the crystal's structure and ground state.", "Another structure of this formula, one from the Materials Project in space group P2_1/c, lies 10 meV per atom below the crystal.", "Without spin–orbit coupling, a wide gap in r²SCAN of an oxide of Bi is typically within about 10% of the measured edge of absorption."]}, "run_times": {"this_property": ["Our DFT code, r²SCAN single point with Bader charges (19 atoms, 140 k-points): 24 s on 16 vCPUs (Intel Xeon)."]}}